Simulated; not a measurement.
{"formula": "Cu2AlBS4", "space_group": "I-4", "property": "core-level binding energy in X-ray photoemission", "of": {"line": "B 1s"}, "method": {"name": "HSE06 without the valence electrons' spin–orbit coupling, with a core electron taken out of one atom in a supercell of 64 atoms, and the valence electrons relaxed (ΔSCF)", "program": "dft", "known_error": "In our tests without moments, this calculation in HSE06 missed 25 measured lines of B to Ti by 0.45 eV on average, mostly on the low side."}, "notes": ["The hole leaves the supercell charged. The DFT code adds 0.30 eV for its periodic images, with the electrons' permittivity of 6.7 to 6.9 that it gives in r²SCAN.", "Counted from the valence band's top, an energy tells as much of that top as of the atom's charge, and a spectrum that is counted from the Fermi level would lie higher.", "The energies are the calculation's own, with no measured line to set their scale. In the supercell, the DFT code's search for a lower state of the electrons was off. Satellites, vibrations and surfaces are left out.", "The remaining notes are on the crystal's structure and ground state.", "r²SCAN puts Cu's and Ag's filled d levels too high, so such a compound's gap is typically 0.6 to 1.1 eV too narrow, and can close."], "structure": {"cell": {"a": 5.122, "c": 9.85}, "sites": [["Cu", "2a", 0, 0, 0], ["Cu", "2c", 0, 0.5, 0.25], ["Al", "2b", 0, 0, 0.5], ["B", "2d", 0, 0.5, 0.75], ["S", "8g", 0.2192, 0.2794, 0.6362]], "relaxed_in": "r²SCAN", "starting_structure": "a calculated one, made by putting other elements into a structure from the Materials Project or the Crystallography Open Database and relaxing it with the learned potential PET-OMat"}, "values": {"binding_energy_from_the_valence_band_top_eV": 189.53, "counted_from": "the valence band's top"}, "ground_state": {"method": "r²SCAN", "program": "dft", "energy_above_hull_meV_per_atom": 12, "magnetic_order": "none"}, "notes_on_the_results": {"notes": ["The same calculation in plain r²SCAN gives 190.39 eV. Part of that difference is the core's own, and alike in all of the element's crystals."]}, "run_times": {"this_property": ["HSE06 single point (8 atoms, 72 k-points): 14 s on 16 vCPUs (AMD EPYC).", "r²SCAN DFPT permittivity and Born charges with their ground state (8 atoms, 128 k-points, further k-points of its own for the field's response): 15 s on 16 vCPUs (AMD EPYC).", "pydefect, image-charge correction: 2 s on 4 vCPUs (AMD EPYC).", "HSE06 ΔSCF core-level binding energy from a ground state and a spin-polarised core-hole run (64 atoms, 9 k-points): 16 min on 32 vCPUs (AMD EPYC).", "r²SCAN single point (8 atoms, 72 k-points): 5 s on 4 vCPUs (AMD EPYC).", "r²SCAN ΔSCF core-level binding energy from a ground state and a spin-polarised core-hole run (64 atoms, 9 k-points): 1.7 min on 16 vCPUs (AMD EPYC).", "Together these used 9.1 vCPU-hours."]}}